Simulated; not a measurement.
{"property": "XPS core-level shifts at a defect", "host": "α-quartz SiO₂", "formula": "SiO2", "space_group": "P3_221", "defect": "an interstitial Cu", "symbol": "Cu_i(+1)", "charge": 1, "series": ["Core-level shifts of the host's atoms around an interstitial guest in α-quartz SiO₂"], "method": "Every value is calculated by DFT, and not measured, in the plane-wave PAW program VASP 6.6.1. The cell has 144 sites, on a lattice from r²SCAN in our DFT code, with one mean-value k-point, a cutoff of 410 eV, a finer grid for the density than usual and the PAW files Cu, O and Si_GW. The start is the lowest state of this charge in an earlier search of many sites, shapes and spins, in r²SCAN and HSE06. Its relaxation is in the meta-GGA r²SCAN, as a closed shell. That state's bonds, charges and core levels are used to choose at most three atoms, within 5.5 Å of the defect. On that structure, r²SCAN, the screened hybrid HSE06 and the GGA PBEsol give each one's binding energy as the difference of two total energies (ΔSCF), without and with a whole core hole. Its electron leaves the cell, the valence electrons relax, and the atoms and the other core electrons are held. The hole has no spin, and there is no spin–orbit coupling. Such an energy holds a constant of the PAW file, so only its shift is given, from a reference in the same supercell. Our own code aligns each cell with the perfect one by its far atoms' core levels, and takes out the potential of a charged defect's images, as Kumagai and Oba's point charges (Phys. Rev. B 89, 195205) in the crystal's calculated static permittivity. Bader charges are from critic2, with the smooth valence density summed in the whole density's basins, so they can differ from all-electron ones. The warm-ups start from neutral atoms' density, which in a charged cell draws a harmless warning from VASP's mixer (BRMIX).", "definitions": "A positive shift is to a higher binding energy. It's that between two peaks of one sample, with one Fermi level, in the limit of few defects. A defect that moves the Fermi level also moves all the peaks together, which isn't counted. A charged defect's own potential is counted, with no screening by free carriers or by a nearby defect of the other sign. The initial-state part is from the Kohn–Sham core level in the ground state, and the screening part is the rest, which is negative where the electrons screen the hole better than at the reference. The final state is the one that an SCF with a closed shell reached, and there are no satellites, widths or intensities. Few atoms lie beside a dilute defect, so a shift doesn't show that its peak could be seen. A small v is a vacancy.", "lab_check": "This method missed its lab check, whose mark was a mean miss of 25%. On 36 shifts of a host's atom with one or two known bonds changed, r²SCAN's mean miss was 0.63 eV, or 56% of the measured shifts' mean size (59% in HSE06 and 52% in PBEsol). Of the 34 that were measured at 0.3 eV or more, it gave 33 the right sign and 1 almost no shift, but it gave the smaller shift of Si–H in silicon the wrong sign. All are lines of O, C, Si, Ge or As, so no metal's line was checked, and none was measured at a lone defect in a bulk crystal. They are of the same bond at a surface, at an interface or in a film, where its strain, screening and charge differ. Our shift was too large in 13 of the 14 where our defect was charged (mostly O–H), and too small in 15 of the 22 where it was neutral. On 6 shifts between two forms of a guest, mostly in heavily doped or implanted samples, r²SCAN's mean miss was 2.55 eV (89%), with every sign right. Most of that miss is from two shifts in SiO₂ between forms of opposite charge, which it made about 2.5 times too large.", "known_error": "In our tests in r²SCAN, a cell about twice as large moved 35 shifts at 16 charged defects by a mean 0.02 eV (1.5% of their mean size) and at most 0.08, and 12 shifts at 6 neutral ones by a mean 0.04 eV (6%) and at most 0.15, at a deep defect in silicon. A cutoff of 600 eV with harder PAW files for the light elements moved 20 shifts by a mean 0.01 eV (0.7%). Like atoms' core levels in the perfect cells differ by up to 0.04 eV, and mostly by under 0.01, so a shift of under 0.1 eV means little. Searching 61 defects again, with three times the random moves, found a lower state at 7 of their 183 stable charges (4%).", "notes": ["Cu's own line isn't given, as this defect is the reference for Cu's other forms in this crystal.", "In our tests on a few gas molecules, the frozen core of this PAW file for Si made Si 2p shifts about 10% larger than all-electron ΔSCF's in PySCF with bonds to F or Cl, and about 20% with bonds to O."], "lines": [{"line": "O 1s", "atom": "O2", "which": "the O whose bonds the defect changes most, or one of several such, which is on or near a site of its own, 1.9 Å from the nearest part of the defect", "neighbours_in_r²SCAN": "2 Si at 1.66 to 1.67 Å and 1 Cu at 1.91 Å", "Bader_charge_in_r²SCAN_e": -1.58, "against": "the line of O in the perfect crystal", "shift_eV": {"r²SCAN": 1.83, "HSE06": 1.82, "PBEsol": 1.85}, "agreement_between_methods": "The three methods agree on the sign. They span 0.03 eV, or 2% of their mean size.", "parts_in_r²SCAN_eV": {"initial_state": 2.14, "screening": -0.31}, "alignment_and_images_included_in_r²SCAN_eV": 0.8, "reference_sites_in_r²SCAN": [{"neighbours": "2 Si at 1.61 to 1.62 Å", "Bader_charge_e": -1.63}]}, {"line": "Si 2p", "atom": "Si8", "which": "of the Si at and around the defect, the one with the largest initial-state shift, which is on or near a site of its own, 2.8 Å from the nearest part of the defect", "neighbours_in_r²SCAN": "4 O at 1.59 to 1.67 Å", "Bader_charge_in_r²SCAN_e": 3.25, "against": "the line of Si in the perfect crystal", "shift_eV": {"r²SCAN": 1.24, "HSE06": 1.26, "PBEsol": 1.22}, "agreement_between_methods": "The three methods agree on the sign. They span 0.04 eV, or 3% of their mean size.", "parts_in_r²SCAN_eV": {"initial_state": 1.32, "screening": -0.08}, "alignment_and_images_included_in_r²SCAN_eV": 0.78, "reference_sites_in_r²SCAN": [{"neighbours": "4 O at 1.61 to 1.62 Å", "Bader_charge_e": 3.26}]}], "structure_in_r²SCAN": {"shape": "One Cu lies between the sites, with 2 O at 1.91 to 1.92 Å.", "largest_force_eV_per_Å": 0.03, "triplet_above_the_closed_shell_at_this_structure_and_k_point_eV": 4.25, "nearest_and_most_shifted_atoms": {"columns": "atom, x, y and z (Å from the defect's middle), Bader charge (e), and initial-state shift (eV; O 1s and Si 2p) from its own site in the perfect crystal, or for one of the defect's own atoms from its reference", "rows": ["Cu1 0.000 0.000 0.000 +0.72 –", "O2 -0.059 -1.909 -0.100 -1.58 +2.14", "O3 -0.017 1.890 0.342 -1.58 +2.12", "O4 1.123 1.224 -1.901 -1.63 +1.30", "O5 -1.990 -0.727 -1.384 -1.63 +1.23", "O6 -1.917 0.659 1.635 -1.63 +1.15", "O7 1.045 -1.172 2.160 -1.63 +1.19", "Si8 1.074 2.423 -0.803 +3.25 +1.32", "Si9 -1.553 -2.168 -0.785 +3.25 +1.23", "Si10 -1.504 2.113 1.054 +3.25 +1.21", "Si11 1.029 -2.379 1.077 +3.25 +1.27", "O12 2.909 -0.604 -1.369 -1.63 +0.86", "Si13 2.029 0.035 -2.567 +3.26 +0.95", "O14 2.865 0.627 1.628 -1.63 +0.85", "Si15 1.975 -0.006 2.824 +3.26 +0.90", "O16 1.046 -1.090 -3.179 -1.63 +0.81"]}, "primitive_cell_Å": ["4.9192 0.0000 0.0000", "-2.4596 4.2602 0.0000", "0.0000 0.0000 5.4160"], "supercell_matrix": [[-2, 1, 0], [-2, -3, 0], [2, 1, 2]], "nearest_image_Å": 13}, "run_times": ["r²SCAN relaxation in VASP, with core levels and a triplet's single point (145 atoms): 830 s on 16 vCPUs (Intel Xeon).", "r²SCAN relaxation of the perfect cell in VASP, with core levels (144 atoms): 308 s on 16 vCPUs (AMD EPYC).", "r²SCAN single point in VASP, and its Bader charges in critic2, 2 runs (144 to 145 atoms): 322 to 444 s each on 16 vCPUs (AMD EPYC).", "r²SCAN single points without a core hole and with each, in VASP, from a semilocal warm-up, 3 runs (144 to 145 atoms): 433 to 487 s each on 16 vCPUs (AMD EPYC, Intel Xeon).", "HSE06 single point without a core hole, in VASP, from a semilocal warm-up, 2 runs (144 to 145 atoms): 655 to 724 s each on 16 vCPUs (AMD EPYC, Intel Xeon).", "HSE06 single point with a core hole, in VASP, from a semilocal warm-up, 4 runs (144 to 145 atoms): 628 to 1,145 s each on 16 vCPUs (AMD EPYC, Intel Xeon).", "PBEsol single points without a core hole and with each, in VASP, from a semilocal warm-up, 3 runs (144 to 145 atoms): 142 to 397 s each on 16 vCPUs (AMD EPYC).", "PBEsol single point without a core hole, in VASP, from a semilocal warm-up (144 atoms): 79 s on 16 vCPUs (Intel Xeon)."]}